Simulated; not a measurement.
{"formula": "Pd8Ge2P", "space_group": "C2/m", "property": "Bader charges", "method": {"name": "r²SCAN, with Bader's analysis of the density", "program": "our DFT code", "known_error": "In our tests on over 100 crystals, our DFT code's and VASP's mean charges of an element differed by 0.01 e in the median, and by about 0.3 e at most, in perchlorates, where our DFT code's match a calculation with all the electrons."}, "notes": ["Sites are numbered by element in the order of the structure's list, and are given only where an element's atoms differ by 0.05 e or more.", "A Bader charge is not an oxidation state: in a salt it's usually smaller, and in an alloy it also counts how the atoms share the space.", "Our own script averages the atoms' charges, and gives any maximum of the density on a bond between two like atoms of a non-metal or metalloid to those atoms.", "Electrons between the atoms, as in an electride, count as an atom's unless the density has a maximum there."], "values": {"mean_charges_e": {"Pd": -0.13, "Ge": 0.49, "P": 0.05}, "charges_of_unlike_sites_e": {"Pd1": -0.1, "Pd2": -0.17, "Pd3": -0.17, "Pd4": -0.07}, "mean_basin_volumes_Å3": {"Pd": 15.7, "Ge": 12.6, "P": 12.5}}, "structure": {"cell": {"a": 14.897, "b": 4.111, "c": 5.59, "beta": 107.29}, "sites": [["Pd", "4i", 0.0925, 0, 0.4296], ["Pd", "4i", 0.1569, 0, 0.9647], ["Pd", "4i", 0.2908, 0, 0.6939], ["Pd", "4i", 0.4741, 0, 0.2165], ["Ge", "4i", 0.3197, 0, 0.2934], ["P", "2a", 0, 0, 0]], "relaxed_in": "r²SCAN", "starting_structure": "a calculated one from the Alexandria database"}, "ground_state": {"method": "r²SCAN", "program": "our DFT code", "energy_above_hull_meV_per_atom": 19, "magnetic_order": "none"}, "run_times": {"this_property": ["Our DFT code, r²SCAN single point with Bader charges (11 atoms, 576 k-points): 22 s on 16 vCPUs (AMD EPYC)."]}}